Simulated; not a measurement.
{"formula": "Mn3O2F4", "space_group": "P2_1/c", "property": "orbital make-up of the electronic states", "method": {"name": "r²SCAN+U (U = 1.7 eV on Mn), with Löwdin's projections of the states", "program": "our DFT code", "known_error": "In our tests on eleven compounds of Cr to Ni, VASP's U, which acts on other orbitals than our DFT code's, gave the d states 1 to 9 points more of the valence edge, in one made the lowest empty state another band's, and moved the d states' centre up by up to 0.4 eV and the anion's p down by up to 0.6 in the five where those were compared, while another choice of orbitals often changes a share by 10 to 60% of itself."}, "notes": ["Our DFT code projects the states on free atoms' orbitals, made orthogonal by Löwdin's method, and our own script averages over energy, so counts and shares are approximate.", "A shell's centre is the mean energy of the middle 80% of its filled states, over all its element's atoms, and its marks are the means around their 10% and 90% points. Its count includes its share of the bonds, so a formally empty shell has one too.", "What a shell has below the lowest energy that is counted, as in the 2s bands of N, O and F, is left out, so its count can be short.", "Energies are from the Fermi level, and states are counted down to −12 eV. A shell may have gaps between its marks, so its centre is a mean and needn't be a level. Weight in a distant band can pull a mark far out, and the centre too.", "The U lowers the filled states of the shell that it acts on and raises the empty ones, so these figures depend on its size.", "Densities of states are of both spins, and are converged to about 5%, except beside narrow peaks and in dips. Those at the Fermi level are averaged over about 0.1 eV, so beside a steep edge they take in its tail.", "The rest of the states lies in shells that aren't named, such as most elements' outer s, or in no orbital, as between the atoms. Most metals' empty p shells aren't projected on, so their neighbours' counts and shares take in part of that weight.", "The remaining notes are on the crystal's structure and ground state.", "r²SCAN+U can choose the wrong magnetic order, or give one to a crystal that really has none."], "caution": "The crystal's structure or ground state is in some doubt; see the notes after the results.", "structure": {"cell": {"a": 4.712, "b": 4.585, "c": 10.596, "beta": 114.76}, "sites": [["Mn", "2a", 0, 0, 0], ["Mn", "4e", 0.3606, 0.0216, 0.3248], ["O", "4e", 0.361, 0.6737, 0.6677], ["F", "4e", 0.0546, 0.7353, 0.3359], ["F", "4e", 0.3066, 0.1979, 0.486]], "relaxed_in": "r²SCAN+U (U = 1.7 eV on Mn)", "starting_structure": "a calculated one from the Materials Project"}, "values": {"filled_shells": {"Mn 3d": {"electrons_per_atom": 4.9, "centre_eV": -4.0, "lower_mark_eV": -6.8, "upper_mark_eV": -1.6}, "O 2p": {"electrons_per_atom": 5.1, "centre_eV": -3.86, "lower_mark_eV": -6.3, "upper_mark_eV": -1.6}, "F 2p": {"electrons_per_atom": 5.7, "centre_eV": -5.8, "lower_mark_eV": -7.4, "upper_mark_eV": -3.8}}, "states_at_the_fermi_level_per_eV_per_atom": 0.048, "mean_states_per_eV_per_atom_in_ranges_from_the_fermi_level": {"−1.5 to 0 eV": 0.2, "−0.3 to 0 eV": 0.11, "0 to 0.3 eV": 0.043, "0 to 1.5 eV": 0.15}, "shares_at_the_fermi_level_percent": {"Mn 3d": 55, "O 2p": 28, "F 2p": 11, "the rest": 6}, "states_at_the_fermi_level_per_eV_per_atom_of_its_element": {"Mn 3d": 0.08, "O 2p": 0.06, "F 2p": 0.012}}, "ground_state": {"method": "r²SCAN+U", "program": "our DFT code", "energy_above_hull_meV_per_atom": 34, "magnetic_order": "ferromagnetic", "kind_of_order_is_decided_in_this_method": false}, "notes_on_the_results": {"notes": ["Within 1.5 eV of the Fermi level the density of states, per eV and atom and averaged over about 0.1 eV, is highest (0.57) at −1.30 eV. It stays above half of that from −2.53 to −1.18 eV, which reaches beyond those 1.5 eV. Within 1.5 eV of the Fermi level it is lowest (0.005) at the upper end of that range.", "The remaining notes are on the crystal's structure and ground state.", "The crystal's relaxation began in space group P-1 with 18 atoms in the primitive cell, and ended within 0.03 Å of the higher symmetry of space group P2_1/c.", "The electrons with a U may settle in several states, and this is the lowest that a search found in this cell.", "The crystal comes out as a metal with its U, which suits insulators: a U favours moments, and an order of charges or orbitals that would open a gap can be missed."]}, "run_times": {"this_property": ["Our DFT code, r²SCAN+U single point with density of states (18 atoms, 256 k-points, 1,372-point k-mesh for the density of states, spin-polarised): 2.3 min on 16 vCPUs (AMD EPYC)."]}}